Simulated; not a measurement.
{"formula": "CsNaTiO3", "space_group": "Cmcm", "property": "point defect", "of": {"defect": "interstitial O"}, "method": {"name": "r²SCAN supercell at one k-point, searched from several starting structures in PBEsol, relaxed in VASP, given its energies by single points in our DFT code, corrected for its size, and set against HSE06's band edges", "program": "VASP 6.6.1 for the supercells' structures, with our DFT code for their energies, our DFT code for the band edges and the permittivity, our DFT code for the search for higher spins, and pydefect 0.10.1 for the correction", "known_error": "This sort of defect wasn't checked systematically, but donors' levels deeper than 0.1 eV were 0.4 eV from measured ones on average, and anion vacancies' 0.6 eV; formation energies were 0.5 eV off for Schottky and Frenkel pairs, nearly all in halides, and a like calculation of neutral oxygen vacancies was 0.8 eV off. All those tests but the oxygen vacancies' had VASP's energies for the supercells, and not our DFT code's. For those energies the cells weren't relaxed again in our DFT code, which would usually change the energies only slightly. A capture's relaxation and emission peak are more sensitive to that."}, "notes": ["Charges from +2 to −2 were calculated, in a supercell of 72 atoms whose images lie 11.2 Å apart. There, at one mean-value k-point, away from Γ, VASP relaxed 16 defect structures with PBEsol, and then, with r²SCAN, the best at each charge that the defect held. A relaxation stops, often at its first step in the second functional, once it is predicted to gain under 4 meV more in the first or 8 meV in the second, and that gain is counted. One that runs out of steps may have up to 50 meV left. The size correction (after Kumagai and Oba) uses a static permittivity of 7.4 to 16.1 by axis.", "The remaining notes are on the crystal's structure and ground state.", "In a wide-gap oxide of Ti, V, Nb, Ta, Mo or W, the gap in r²SCAN is typically 0 to 15% below the measured edge of absorption, by our tests."], "caution": "Some of these results are doubtful; see the notes after them.", "structure": {"cell": {"a": 6.007, "b": 11.207, "c": 5.627}, "sites": [["Cs", "4c", 0, 0.2317, 0.25], ["Na", "4c", 0, 0.9265, 0.25], ["Ti", "4c", 0, 0.5484, 0.25], ["O", "4c", 0, 0.7045, 0.25], ["O", "8e", 0.2885, 0, 0]], "relaxed_in": "r²SCAN", "starting_structure": "a calculated one from the Materials Project"}, "values": {"host_band_gap_eV": 5.16, "stable_charges": null, "transition_levels": [{"charges": "+1/0", "above_valence_band_eV": 1.09, "below_conduction_band_eV": 4.07}, {"charges": "0/-1", "above_valence_band_eV": 2.94, "below_conduction_band_eV": 2.22}, {"charges": "-1/-2", "above_valence_band_eV": 3.33, "below_conduction_band_eV": 1.84}], "formation_energy_with_fermi_level_at_valence_band_top_eV": {"+1": 1.03, "0": 2.12, "-1": 5.07, "-2": 8.4}, "formation_energy_with_fermi_level_in_mid_gap_eV": 2.12, "growth_for_these_energies": {"favours_the_defect": "most", "chemical_potentials_from_elements_at_0_K_eV": {"O": -1.1}, "in_equilibrium_with": ["O₂ gas at 1000 K and 1 bar"]}, "opposite_growth": {"chemical_potentials_from_elements_at_0_K_eV": {"O": -5.05}, "in_equilibrium_with": ["elemental Cs", "solid NaTiO₂ from the Materials Project"], "adds_to_formation_energy_eV": 3.96}, "unpaired_electrons": {"+1": 1, "0": 0, "-1": 1, "-2": 0}, "capture_of_a_carrier": {"charge_before": -1, "captures": "hole", "zero_phonon_line_eV": 2.95, "relaxation_energy_eV": 1.98, "mean_phonon_energy_meV": null, "huang_rhys_factor": null, "classical_barrier_to_nonradiative_capture_eV": null, "emission_peak_if_radiative_eV": 0.96, "emission_width_at_300_K_eV": 0.82}}, "ground_state": {"method": "r²SCAN", "program": "our DFT code", "energy_above_hull_meV_per_atom": 0, "magnetic_order": "none"}, "notes_on_the_results": {"notes": ["Aligned by the mean electrostatic potential, HSE06's valence-band top lies 0.71 eV below r²SCAN's, and its conduction-band bottom 0.53 eV above r²SCAN's, whose gap is 3.92 eV with the supercell's settings. Unless it is said below, a deep level stays put while those edges move, so its depth changes by that edge's shift.", "The formation energies and levels are from single points in our DFT code with r²SCAN, at the same k-point, on the structures that VASP relaxed: the perfect cell's and the defect's at charges of +2, +1, 0, −1 and −2. The elements' energies are our DFT code's too, as the chemical potentials are. The structures, the spins, the orbitals that decide which states count and the relaxation that follows a capture are VASP's. So are r²SCAN's own gap and band edges above, and the energy by which the perfect crystal traps a carrier, which therefore compares only roughly with the energies here.", "At a charge of −2, it has 1 Ti at 1.78 Å, 1 Na at 2.20 Å and 1 Cs at 2.63 Å, and one O atom has moved 1.1 Å away from it. At a charge of −1, with one unpaired electron and 85% of the atoms' spin on two O, it has 2 Ti at 1.91 to 2.66 Å, 1 O at 2.06 Å, 2 Na at 2.21 to 2.75 Å and 2 Cs at 2.77 to 2.83 Å, and one O atom has moved 1.0 Å away from it. At a charge of 0, it has 1 O at 1.48 Å, and one O atom has moved 0.7 Å away from it. At a charge of +1, with one unpaired electron and 71% of the atoms' spin on two O, it has 1 O at 1.36 Å. At a charge of +2, with two unpaired electrons and 87% of the atoms' spin on four O, it has 1 O at 1.35 Å.", "From its element at 0 K, whatever else that would form, it costs 1.10 eV less.", "Where a closed shell's last filled and first empty orbitals lay close in energy and were at least partly localised, our DFT code relaxed it in r²SCAN both without spin and as a triplet. For the charge of +2, where they lay 0.45 eV apart, the triplet was then relaxed in VASP too, and there it lies 0.36 eV lower than the closed shell, and so takes its place. No state with opposed spins and no net moment was sought.", "At a charge of −1 the defect can capture a hole from the valence-band top, which frees 2.95 eV. The atoms then rearrange, by 13.7 amu^½ Å in mass-weighted distance, and give 1.98 eV to phonons, so the emission peaks at 0.96 eV. Of that relaxation, 0.35 eV is the correction for the cell's size, mostly for the ions' polarisation beyond it. The motion and its forces are only those within the cell. An atom moves by 1.5 Å or more, so that distance is too long if a like site lies nearer. By the forces that set off that motion, the phonons' mean energy is 38 meV, and so the Huang–Rhys factor is 52. That makes the band 0.65 eV wide at half its height in the cold, and 0.82 eV at 300 K. The two states' parabolas cross 0.12 eV up, which is the classical barrier to capture without light. Any error in HSE06's gap passes into these energies. One pair of parabolas doesn't describe so long a move, so the phonons' energy, the Huang–Rhys factor and the barrier can't be trusted. The hole is taken from its band's edge, though by this method it first traps itself in this crystal, by 0.64 eV, which would lower the zero-phonon line by as much. In our tests in GaN, this method's emission peaks were 0.15 to 0.9 eV too low.", "This method gives each carrier all of its band edge's move from r²SCAN to HSE06, or none of it, though a carrier may really take a part. Carriers that several atoms near the defect share are given none, which may leave the calculated state too low at a charge of +2 and +1. So the energy at a charge of +2 turns on that, and isn't settled. That leaves the list of stable charges and the level (+2/+1) unsettled.", "At a charge of +2, but for the move of the valence-band top to HSE06's, holes are bound hardly more deeply than in the perfect crystal, if at all, and may lie on the host. So that charge isn't counted. Whether a charge more positive than +1 is stable isn't known, since that turns on an energy that this method can't give.", "These numbers aren't settled, and are only for information. The charges that came out stable are +2, +1, 0, −1 and −2. With the Fermi level at the valence-band top, the formation energy came out at 0.82 eV at a charge of +2. Counted from the valence-band top, the runs put the level (+2/+1) at 0.22 eV.", "O₂ is taken as no richer than at 1000 K and 1 bar, and all else is at 0 K. With the Fermi level less than 0.96 eV below the conduction-band bottom its energy is below zero, so it would form until it had pushed the Fermi level back.", "Each charge's spin was chosen at a k-point that splits degenerate levels, and in PBEsol unless another came close there or a triplet was run as above, so a higher one may be the true one. Only its likeliest places were calculated, so a lower one may have been missed. Only the nearest neighbours are listed, so longer bonds may be left out. In such a compound of Ti, HSE06's gap may be too wide as well as too narrow, and the levels' depths err with it. The edges' error also passes into the formation energies of charged states, and of those with a shallow or localised carrier."]}, "run_times": {"this_property": ["Our DFT code, r²SCAN single point (12 atoms, 48 k-points): 11 s on 4 vCPUs (Intel Xeon).", "Our DFT code, HSE06 single point with band energies, 2 runs (12 atoms, 36 k-points, bands at 1 k-point): 20 s each on 16 vCPUs (AMD EPYC).", "Our DFT code, r²SCAN single point with band energies (12 atoms, 90 k-points, bands at 4 k-points): 15 s on 4 vCPUs (Intel Xeon).", "Our DFT code, r²SCAN DFPT Γ-point phonons, permittivity and Born charges with their ground state (12 atoms, 48 k-points, further k-points of its own for the field's response): 19 s on 16 vCPUs (AMD EPYC).", "pydefect, finite-size charge corrections, 18 runs: 2 to 4 s each on 4 vCPUs, summing to 42 s.", "Our DFT code, r²SCAN relaxation of a supercell's atoms, to compare its spins, 2 runs (73 atoms, 1 k-point): 3.0 min (3 steps) and 17 min (spin-polarised, 8 steps) on 4 vCPUs (Intel Xeon).", "Our DFT code, r²SCAN single point, 6 runs (1 k-point): from 24 s (73 atoms) to 1.9 min (73 atoms, spin-polarised, charged cell) on 4 vCPUs (Intel Xeon), summing to 5.2 min.", "Its runs, timed or not, include those on the perfect crystal, and any on an element, but not those behind its hull of competing phases."]}}